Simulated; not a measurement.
{"formula": "C10H12BrNO4", "space_group": "P-1", "property": "relaxed structure and formation energy", "method": {"name": "r²SCAN+rVV10", "program": "dft", "known_error": "On molecular and organic crystals with hydrogen in our tests, none with a Hubbard U, it put 14 formation energies 0.1 eV per atom below their measured enthalpies, and made volumes 5% too small, on average. Its competing phases and elements may have used any of our builds. Put on one zero, their energies agreed within 0.13 meV per atom in nine of ten, but about one magnetic run in fifty ended in another state."}, "notes": ["The hull is built from a list of measured and predicted phases of these elements, in the same method. Most of those were relaxed by a learned potential and then loosely by DFT, which in a few left the potential's cell as it was.", "The formation energy leaves out zero-point energy, which matters with so much hydrogen.", "The cohesive energy is relative to free atoms, and not to free molecules.", "An organic compound can lie far above the hull and still keep, since its bonds change only over high barriers.", "The groups are judged by their atoms' distances, and leave out bonds to metals.", "A label such as C1 counts that element's sites, in the structure's order.", "The formation energy is relative to graphite, H₂ molecules, O₂ molecules, N₂ molecules and solid Br₂.", "Our list of phases has no other structure of this formula, so none was compared.", "In a crystal of molecules, the gap in r²SCAN+rVV10 was typically 35 to 45% narrower than by G₀W₀ in our tests."], "caution": "Some of these results are doubtful; see the notes after them.", "values": {"formation_energy_eV_per_atom": -0.197, "energy_above_hull_meV_per_atom": 389, "cohesive_energy_eV_per_atom": 4.58, "band_gap_eV": 3.03, "gap_is_direct": false, "least_direct_gap_eV": 3.08, "density_g_per_cm3": 1.77, "volume_Å3_per_atom": 9.7, "magnetic_order": "none", "covalent_groups_of_non_metals_per_formula_unit": {"C10H12BrNO4": 1}, "dimensions_of_bonding": 0, "is_polar": false, "nearest_neighbours_Å": {"C–H": 1.08, "O–N": 1.23, "C–C": 1.38, "C–O": 1.4, "C–Br": 1.95}, "neighbours": {"C1, C2, C4 and C5": "1 H at 1.08 to 1.09 Å and 2 C at 1.38 to 1.40 Å (C–C–C 118 to 121°)", "C3": "2 C at 1.39 Å and 1 N at 1.46 Å", "C6": "3 C (1 at 1.39, 1 at 1.40 and 1 at 1.52 Å)", "C7 and C10": "3 H at 1.09 Å and 1 O at 1.43 Å", "C8": "2 H at 1.08 and 1.09 Å (109° apart), 1 C at 1.53 Å and 1 Br at 1.95 Å (C–C–Br 112°)", "C9": "2 O at 1.40 and 1.41 Å and 2 C at 1.52 and 1.53 Å", "H1, H2, H3, H4, H5, H6, H7, H8, H9, H10, H11 and H12": "1 C at 1.08 to 1.09 Å", "O1 and O2": "1 N at 1.23 Å", "O3 and O4": "2 C at 1.40 to 1.43 Å (115° apart)", "N": "2 O at 1.23 Å (124° apart) and 1 C at 1.46 Å", "Br": "1 C at 1.95 Å"}, "lowest_mixture_of_other_formulas": [{"formula": "H2O", "space_group": "R-3", "share_of_atoms": 0.429, "formation_energy_eV_per_atom": -1.067, "structure_is_from": "the Materials Project"}, {"formula": "C", "share_of_atoms": 0.357}, {"formula": "NH4Br", "space_group": "P-43m", "share_of_atoms": 0.214, "formation_energy_eV_per_atom": -0.6, "structure_is_from": "the Materials Project"}], "energy_above_that_mixture_meV_per_atom": 389}, "structure": {"cell": {"a": 6.909, "b": 9.638, "c": 10.242, "alpha": 124.69, "beta": 99.51, "gamma": 93.4}, "sites": [["C", "2i", -0.0011, 0.2923, 0.2761], ["C", "2i", 0.0591, 0.534, 0.2622], ["C", "2i", 0.1043, 0.4524, 0.3362], ["C", "2i", 0.0954, 0.5489, 0.8778], ["C", "2i", 0.1563, 0.7882, 0.8628], ["C", "2i", 0.2026, 0.7103, 0.9417], ["C", "2i", 0.3753, 0.272, 0.0529], ["C", "2i", 0.3251, 0.9764, 0.233], ["C", "2i", 0.3705, 0.8056, 0.0966], ["C", "2i", 0.4514, 0.2383, 0.7127], ["H", "2i", 0.0346, 0.2348, 0.3399], ["H", "2i", 0.1433, 0.659, 0.3127], ["H", "2i", 0.1333, 0.4877, 0.9375], ["H", "2i", 0.2458, 0.9095, 0.9065], ["H", "2i", 0.2236, 0.2151, 0.0349], ["H", "2i", 0.3155, 0.171, 0.7091], ["H", "2i", 0.2885, 0.0549, 0.1908], ["H", "2i", 0.3701, 0.3783, 0.0421], ["H", "2i", 0.4188, 0.3466, 0.7114], ["H", "2i", 0.5078, 0.1506, 0.6053], ["H", "2i", 0.4648, 0.3195, 0.1741], ["H", "2i", 0.4516, 0.0478, 0.3386], ["O", "2i", 0.3151, 0.4599, 0.5406], ["O", "2i", 0.3388, 0.6896, 0.5484], ["O", "2i", 0.4003, 0.693, 0.1402], ["O", "2i", 0.453, 0.1377, 0.9261], ["N", "2i", 0.2647, 0.5399, 0.485], ["Br", "2i", 0.0971, 0.9421, 0.308]], "relaxed_in": "r²SCAN+rVV10", "before_relaxation": {"source": "a measured one from the Crystallography Open Database", "space_group": "P-1", "cell": {"a": 7.091, "b": 9.906, "c": 10.262, "alpha": 117.55, "beta": 102.57, "gamma": 97.49}, "sites": [["C", "2i", 0.0003, 0.3065, 0.2907], ["C", "2i", 0.0497, 0.5269, 0.2492], ["C", "2i", 0.1018, 0.4566, 0.3357], ["C", "2i", 0.1107, 0.5571, 0.8865], ["C", "2i", 0.1599, 0.7761, 0.8445], ["C", "2i", 0.2171, 0.7082, 0.9344], ["C", "2i", 0.3695, 0.2797, 0.0579], ["C", "2i", 0.3719, 0.9617, 0.1938], ["C", "2i", 0.397, 0.8024, 0.0819], ["C", "2i", 0.4159, 0.2302, 0.7135], ["H", "2i", 0.0388, 0.2611, 0.3503], ["H", "2i", 0.1208, 0.6286, 0.2815], ["H", "2i", 0.1473, 0.5115, 0.9462], ["H", "2i", 0.2302, 0.8777, 0.876], ["H", "2i", 0.2349, 0.2423, 0.0531], ["H", "2i", 0.2955, 0.188, 0.7257], ["H", "2i", 0.351, 0.0218, 0.142], ["H", "2i", 0.3756, 0.3615, 0.0322], ["H", "2i", 0.3973, 0.3117, 0.69], ["H", "2i", 0.4459, 0.1475, 0.6304], ["H", "2i", 0.4583, 0.3211, 0.1608], ["H", "2i", 0.4939, 0.0206, 0.2814], ["O", "2i", 0.3165, 0.4809, 0.5553], ["O", "2i", 0.3503, 0.682, 0.5251], ["O", "2i", 0.4218, 0.7052, 0.146], ["O", "2i", 0.4288, 0.1516, 0.9499], ["N", "2i", 0.2693, 0.5468, 0.4825], ["Br", "2i", 0.1478, 0.9374, 0.2679]]}}, "measured": ["Measured at 295 K: a = 7.091 Å, b = 9.906 Å, c = 10.262 Å, α = 117.55°, β = 102.57° and γ = 97.49° (Shen et al., Acta Crystallographica E, 2004; COD 2204356). The relaxed volume is 9.7% smaller. In the measured cell, the relaxed fractional coordinates put the farthest atom 0.73 Å from its measured place."], "notes_on_the_results": {"notes": ["DFT reaches this structure both by itself and after a learned potential has taken the relaxation's first steps. No distortion of lower symmetry was looked for, except any that an order of spins or orbitals brings, so the crystal may be unstable against one.", "The crystal's relaxation moved far from the starting structure.", "Its volume ends 10% smaller than in the measured structure from which it began. The calculation leaves out thermal and zero-point expansion.", "The strongest bonds, judged by their lengths, form separate C₁₀H₁₂O₄NBr groups, and the shortest contact between those is H–H at 2.26 Å. Between atoms other than H it is O–O at 2.87 Å.", "No moments survive from a start with parallel spins.", "The band gap is indirect, from the zone-boundary point k = (0.5, −0.5, 0) to the zone-boundary point k = (0, 0, 0.5). The least direct gap lies at a point near k = (0.22, 0.33, 0.07). Here k is in the reciprocal axes of the conventional cell."]}, "run_times": {"relaxation_and_ground_state": ["The learned potential PET-MAD, first guess at the structure, which DFT may not use (56 atoms): 39 s on 4 vCPUs (AMD EPYC).", "r²SCAN+rVV10 single point, 2 runs (56 atoms, 24 k-points, spin-polarised): 19 to 20 s each on 16 vCPUs (AMD EPYC).", "r²SCAN+rVV10 relaxation, 5 runs (56 atoms): from 12 s (24 k-points, 2 steps) to 50 s (24 k-points, 18 steps) on 16 vCPUs (AMD EPYC), summing to 2.2 min.", "r²SCAN+rVV10 single point with band energies, 3 runs (56 atoms, 24 k-points): from 14 s (bands at 44 k-points) to 22 s (bands at 77 k-points) on 16 vCPUs (AMD EPYC), summing to 51 s.", "Together these used 62 vCPU-minutes."]}}